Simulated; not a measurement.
{"formula": "CaGeTe2", "space_group": "Pm", "property": "effective masses", "method": {"name": "r²SCAN+rVV10 without spin–orbit coupling or phonons, as the bare bands' conductivity masses, averaged over each edge's carriers at 300 K", "program": "The DFT code and BoltzTraP2 26.3.1", "known_error": "In our tests against HSE06 with spin–orbit coupling, r²SCAN's mean masses were 8% off for the electrons of 12 semiconductors and 13% off for the holes of nine, which were mostly too light."}, "notes": ["A carrier's mass is the harmonic mean over directions.", "The distance to the next band is the least at one k-point, among the states within 0.1 eV of the edge.", "Spin–orbit coupling on its heavy atoms can change the masses markedly.", "Coordinates of k are in the reciprocal axes of the conventional cell.", "The remaining notes are on the crystal's structure and ground state.", "Without spin–orbit coupling, a narrow gap in r²SCAN+rVV10 of a compound of Sb, Te, Hg or Tl can be too wide as well as too narrow."], "values": {"electron_mass_mₑ": 0.29, "electron_masses_by_direction_mₑ": {"along b": 0.16, "at 24° from a": 0.39, "at 10° from [101]": 0.73}, "electron_density_of_states_mass_mₑ": 0.94, "effective_density_of_conduction_states_at_300_K_per_cm3": 2.3e+19, "conduction_bottom_at": "near k = (0.48, 0.05, 0.44)", "distance_to_the_next_conduction_band_eV": 0.34, "hole_mass_mₑ": 0.51, "hole_masses_by_direction_mₑ": {"at 2° from the normal to the bc plane": 0.29, "along b": 0.43, "at 2° from c": 5.8}, "hole_density_of_states_mass_mₑ": 1.2, "effective_density_of_valence_states_at_300_K_per_cm3": 3.1e+19, "valence_top_at": "zone-boundary point k = (0.5, 0, 0)", "distance_to_the_next_valence_band_eV": 1.14}, "structure": {"cell": {"a": 4.486, "b": 4.326, "c": 6.294, "beta": 92.11}, "sites": [["Ca", "1a", 0, 0, 0], ["Ge", "1b", 0.4257, 0.5, 0.5452], ["Te", "1a", 0.0147, 0, 0.5034], ["Te", "1b", 0.4964, 0.5, 0.988]], "relaxed_in": "r²SCAN+rVV10", "starting_structure": "a calculated one from the Alexandria database"}, "ground_state": {"method": "r²SCAN+rVV10", "program": "dft", "energy_above_hull_meV_per_atom": 47, "magnetic_order": "none"}, "run_times": {"this_property": ["r²SCAN+rVV10 single point with band energies, 4 runs (4 atoms, 72 k-points): from 6 s (bands at 2 k-points) to 17 s (bands at 274 k-points) on 4 vCPUs (AMD EPYC), summing to 55 s.", "r²SCAN+rVV10 single point with band energies, 2 runs (4 atoms, 72 k-points, bands at 320 k-points): 7 to 9 s each on 16 vCPUs (AMD EPYC).", "BoltzTraP2, band interpolation and Boltzmann transport (4 atoms, 3 bands, 627 irreducible k-points): 11 s on 4 vCPUs (AMD EPYC).", "Together these used 8.7 vCPU-minutes."]}}